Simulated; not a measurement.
{"molecule": "BH3(AsH3)", "what": "The cross section and rate for the ionisation of (arsine)trihydridoboron by electrons, with its polarisability, in the gas", "formula": "H6AsB", "ligands": {"AsH3": "arsine"}, "about": "Each species is calculated as one molecule in vacuum, in its lowest form found. Molecules are chosen to fill series, and some have never been made.", "series": ["The ions of MH3(AsH3), in the gas", "The ions of B(AsH3)X3, in the gas", "The ions of BH3L (L neutral), in the gas", "The ions of BHₙ(AsH3), in the gas"], "method": {"structure": "The lowest form found of the neutral, a singlet, from starts that the learned potential OrbMol-v2 proposed. It was relaxed in ωB97X-D3(BJ), in PySCF.", "cross_section": "The binary-encounter-Bethe (BEB) model of Kim and Rudd (Phys. Rev. A 50, 3954), a formula with no fitted constant, on the binding and kinetic energies of Hartree–Fock orbitals from PySCF 2.15.1. Those are in def2-TZVP. The level with the largest share (96%) of the orbital that ωB97X-D3(BJ)'s ion lacks is moved to ωB97M-V's vertical ionisation energy, as is any that lies above that, and the others keep Hartree–Fock's energies, which are often too deep. The rates depend strongly on those levels, so they're rougher than the peak. It's the total over all the ions that a collision gives, but leaves out excitation followed by autoionisation. Orbitals of like energies are listed together. Atoms beyond Ne have that basis uncontracted, and SBKJC core potentials, after Huo and Kim (Chem. Phys. Lett. 319, 576). Ionisation from those cores is left out.", "on_G₀W₀'s_levels": "The same sum, on ωB97X-D3(BJ)'s orbitals in that basis, with their binding energies from PySCF's G₀W₀ (density-fitted, by analytic continuation), and with no level moved. Each estimates a band of the photoelectron spectrum, without spin–orbit coupling, though beyond about 20 eV a real band often breaks up into satellites. Levels that DFT puts deeper than 40 eV only keep DFT's energies, and are marked so. A level's make-up is Löwdin's, in the free atoms' orbitals.", "dipole_and_polarisability": "ωB97M-V without its VV10 term, in PySCF, with all electrons in x2c-TZVPPall and diffuse functions. The polarisability is the electronic part alone, from the dipole in small static fields."}, "checks_against_measurements": ["On 13 measured peak cross sections of main-group molecules (etchants, CO2 and halides of Si, Ga, Ge and Sn), BEB on Hartree–Fock's levels is off by a mean of 1.54 Å² (20.6%), and it misses the limits that were set beforehand (20% in values, 50% in their differences, and 85% of those with the right sign). Its mean signed error is -9.8%, and its largest is 3.71 Å². Its differences between related molecules are 38% off, and 10 of the 11 that are clearly not zero have the right sign. On those 13, BEB on G₀W₀'s levels is off by 22.7%, and misses the limits too. On 7 more (alcohols, oxides of nitrogen and C2H2), which are too few to judge, the two are off by 12.5% and 20.6%, or 16.1% and 19.5% with a rough value for SiMe4.", "The rates, and the cross sections away from the peak, aren't checked.", "On 240 measured photoelectron bands up to 20 eV, of 50 small closed-shell molecules with no metal (matched in order), G₀W₀ is off by a mean of 0.24 eV (1.6%) and at most 1.0 eV, which passes the limit of 3% that was set beforehand. On 58 measured first bands of closed shells, many with heavy atoms, G₀W₀ is off by a mean of 0.15 eV (1.3%) and at most 0.5 eV, which passes the limit of 3% that was set beforehand. Radicals' aren't checked.", "On 16 measured polarisabilities (of hydrides, halides, three metallocenes and OsO4), ωB97M-V is off by a mean of 0.31 Å³ (3.6%), which passes the limit of 6% that was set beforehand, as do its trends. It had no case like this one, so this counts as unchecked."], "vertical_ionisation_energy_eV": {"ωB97M-V": 11.11, "PBE0-D3(BJ)": 11.02, "r²SCAN-D4": 10.96, "B2GP-PLYP-D3(BJ)": 11.12, "CCSD(T)": 11.2}, "Hartree–Fock_orbitals_[binding_eV,kinetic_eV,electrons]": [[11.5, 17.5, 2, "moved to the ionisation energy"], [12.0, 18.6, 4], [15.1, 14.8, 4], [18.7, 20.5, 2], [24.6, 10.3, 2], [205.2, 296.6, 2]], "BEB_cross_section_Å²": {"12 eV": 0.123, "15 eV": 1.2, "20 eV": 3.33, "30 eV": 6.12, "50 eV": 7.96, "70 eV": 8.09, "100 eV": 7.57, "200 eV": 5.65, "500 eV": 3.15, "1000 eV": 1.87}, "its_peak": {"eV": 62, "Å²": 8.13}, "BEB_rate_coefficient_for_Maxwellian_electrons_m³_per_s": {"kT = 2 eV": {"value": 1.7e-16, "with_the_methods'_highest_and_lowest_ionisation_energies": [1.6e-16, 1.7e-16]}, "kT = 3 eV": {"value": 1.6e-15, "with_the_methods'_highest_and_lowest_ionisation_energies": [1.6e-15, 1.6e-15]}, "kT = 5 eV": {"value": 1.1e-14, "with_the_methods'_highest_and_lowest_ionisation_energies": [1.1e-14, 1.2e-14]}, "kT = 10 eV": {"value": 6e-14, "with_the_methods'_highest_and_lowest_ionisation_energies": [6e-14, 6.1e-14]}}, "on_G₀W₀'s_levels": {"G₀W₀_levels_[binding_eV,kinetic_eV,electrons,make-up]": [[11.3, 17.9, 2, "38% As 4p, 27% H 1s"], [11.4, 18.9, 4, "53% H 1s, 42% B 2p"], [14.6, 14.9, 4, "49% H 1s, 45% As 4p"], [17.0, 21.1, 2, "42% H 1s, 37% B 2s"], [22.3, 10.3, 2, "57% As 4s, 31% H 1s"], [184.9, 296.2, 2, "99% B 1s", "DFT's"]], "BEB_cross_section_Å²": {"12 eV": 0.232, "15 eV": 1.44, "20 eV": 3.77, "30 eV": 6.73, "50 eV": 8.59, "70 eV": 8.67, "100 eV": 8.07, "200 eV": 5.98, "500 eV": 3.32, "1000 eV": 1.97}, "its_peak": {"eV": 61, "Å²": 8.73}, "BEB_rate_coefficient_for_Maxwellian_electrons_m³_per_s": {"kT = 2 eV": 2e-16, "kT = 3 eV": 1.9e-15, "kT = 5 eV": 1.3e-14, "kT = 10 eV": 6.7e-14}, "agreement": "Its first level, at 11.27 eV, is 1% above ωB97M-V's vertical ionisation energy. Its peak is 7% above that on Hartree–Fock's levels, and its rate at kT = 3 eV is 17% above theirs."}, "in_ωB97M-V": {"dipole_moment_D": 3.88, "mean_polarisability_Å³": 7.82}, "atoms_in_ωB97X-D3(BJ)_Å": "B 0.000 0.000 0.000; H 0.059 -1.152 -0.358; H -0.494 0.763 -0.796; H 0.981 0.414 0.571; As -1.408 -0.063 1.502; H -1.758 1.216 2.207; H -2.792 -0.537 1.165; H -1.140 -0.931 2.697", "run_times": ["ωB97X-D3(BJ) relaxations of a neutral species, with its vibrations, and its single points in four functionals and with spin–orbit coupling, and its ions at that structure, its Hartree–Fock orbitals and its dipole in small fields, in PySCF (8 atoms): 192 s on 4 vCPUs (AMD EPYC).", "ωB97X-D3(BJ) single points of a neutral and its cation, with the neutral's Hartree–Fock orbitals and G0W0 levels, in PySCF (8 atoms): 22 s on 4 vCPUs (AMD EPYC)."]}